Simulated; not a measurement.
{"material": "amorphous Al₆₁Hf₃₉ oxide", "nominal_atomic_percent": {"Al": 22.63, "Hf": 14.47, "O": 62.89}, "how_its_cells_were_made": "The learned potential PET-MAD-S 1.6 cooled 6 melts of about 97 atoms (starting temperature 3900 to 4400 K) at 85 to 97 K/ps, with its pressure corrected to DFT's, to 45% of their starting temperature, and then to 300 K in a few ps. VASP, in r²SCAN+rVV10 without spin, then relaxed each glass's atoms and volume at 0 K. Springs kept the hot anions from pairing. So fast a quench leaves more disorder than a real glass has, and the composition may really crystallise or unmix.", "cell": "Number 1 of 6. One cell's values scatter about the glass's.", "atoms_in_the_cell": {"Al": 22, "Hf": 14, "O": 61}, "structure": {"method": "A learned potential's quench, last relaxed in r²SCAN+rVV10 by our DFT code.", "cubic_cell_side_angstrom": 10.352, "positions_angstrom": {"Al": [[3.4, 0.29, 6.77], [8.19, 7.2, 9.99], [7.02, 4.81, 0.43], [4.03, 2.94, 5.61], [8.32, 8.96, 2.04], [3.65, 7.18, 2.14], [3.16, 5.87, 6.74], [8.91, 5.28, 7.58], [1.27, 1.76, 5.16], [9.16, 3.7, 4.84], [1.67, 5.18, 2.08], [9.8, 3.49, 1.83], [3.0, 5.88, 9.59], [5.43, 3.36, 8.8], [0.56, 6.54, 5.23], [9.61, 9.44, 4.42], [6.08, 3.54, 3.1], [8.0, 1.49, 3.44], [0.59, 6.82, 8.38], [4.01, 4.39, 1.09], [2.43, 2.21, 2.67], [0.8, 7.72, 1.12]], "Hf": [[8.38, 6.17, 3.09], [6.38, 0.02, 9.92], [5.85, 7.21, 8.1], [8.64, 2.31, 9.09], [9.25, 9.6, 7.81], [2.29, 9.18, 4.05], [3.16, 1.34, 10.25], [6.47, 4.89, 5.75], [5.39, 7.99, 5.02], [6.66, 0.48, 6.13], [3.36, 8.72, 9.67], [0.09, 0.52, 0.38], [1.36, 3.39, 7.59], [5.18, 0.02, 2.64]], "O": [[9.83, 5.4, 4.32], [3.3, 0.43, 3.21], [10.23, 6.15, 6.8], [8.21, 0.77, 0.12], [3.72, 7.04, 8.27], [9.92, 8.99, 1.04], [1.11, 3.62, 2.5], [4.41, 8.32, 3.24], [8.87, 0.06, 3.01], [7.35, 6.17, 7.24], [6.15, 9.82, 4.36], [9.83, 2.55, 0.38], [3.45, 9.22, 5.68], [2.33, 4.86, 0.5], [1.57, 1.29, 1.46], [0.21, 2.99, 5.74], [0.43, 8.5, 7.82], [2.29, 6.5, 5.37], [3.62, 10.31, 8.44], [6.72, 6.24, 9.77], [7.63, 1.81, 5.12], [8.27, 4.16, 6.31], [3.04, 4.06, 6.56], [4.36, 10.12, 0.72], [2.06, 1.43, 6.69], [0.3, 6.28, 1.97], [3.36, 5.52, 2.6], [2.67, 2.54, 4.39], [7.48, 4.34, 3.91], [6.65, 6.62, 4.33], [6.14, 8.76, 6.72], [7.1, 3.59, 9.5], [8.71, 9.82, 5.92], [1.6, 7.33, 9.89], [0.81, 0.27, 4.38], [4.44, 4.58, 9.63], [1.87, 5.46, 8.17], [3.73, 2.68, 1.54], [5.17, 1.77, 9.58], [5.45, 8.73, 9.3], [8.03, 7.28, 1.37], [4.73, 1.3, 6.11], [5.55, 3.64, 7.09], [8.47, 4.67, 1.47], [0.56, 8.22, 4.66], [10.09, 0.85, 8.66], [7.97, 8.69, 9.08], [5.09, 3.79, 4.5], [8.68, 8.09, 3.59], [2.18, 2.56, 9.12], [3.99, 7.05, 0.46], [4.91, 6.33, 6.28], [9.24, 2.7, 3.29], [9.42, 6.28, 9.16], [6.71, 9.59, 1.5], [6.37, 1.81, 2.72], [7.37, 0.86, 8.03], [5.75, 4.49, 1.64], [9.81, 3.78, 8.29], [1.82, 10.0, 10.08], [2.15, 8.18, 2.19]]}}, "density": {"method": "The volume that VASP's r²SCAN+rVV10 gave after the learned potential's quench.", "known_error": "It was 4% from the measured density (root mean square) in 45 oxide glasses and dense films.", "g_per_cm3": 6.09}, "thermal_conductivity": {"method": "Calculated by the harmonic theory of Allen and Feldman, in r²SCAN+rVV10 without spin, by our plane-wave PAW DFT code. That relaxed the cell's atoms again at its volume, to 0.003 eV/Å, and found its force constants by perturbation theory, at 500 eV and Γ. They were interpolated to 4×4×4 wavevectors, with the long-ranged forces of the Born charges. A mode's diffusivity sums its couplings to the others by the heat flux, and we gave that sum's delta function a Gaussian's standard deviation of 1.4 meV, which is four spacings of the lower half of the modes. The modes have Bose–Einstein statistics, and the structure is frozen at every temperature. Anharmonicity, the long free paths of sound waves, any electrons' heat and a film's interfaces are left out.", "known_error": "It usually reads low, and it failed its check on films. For about 55 bulk oxide glasses at room temperature, it gave a median 0.8 of the measured value, and 0.65 to 1.1 for eight in ten. About a quarter of those were measured as diffusivities, which we multiplied by our own heat capacities. For 19 oxide and nitride films the median was 0.8 too, but that range was 0.5 to 1.6, and it predicted the changes between one laboratory's films no better than assuming none. In–Zn and In–Ga–Zn oxides read 0.45 to 0.75, and no oxide of Hf or Zr could be checked. Other temperatures are nearly unchecked, and the cold values can be much lower still, as Si₃N₄'s was at 100 K.", "at_300_k_w_per_m_k": 0.965, "along_x_y_and_z_at_300_k_w_per_m_k": [0.96, 0.967, 0.968], "by_temperature_w_per_m_k": {"100 K": 0.379, "150 K": 0.585, "200 K": 0.749, "250 K": 0.873, "300 K": 0.965, "400 K": 1.08, "500 K": 1.15, "600 K": 1.2}}, "dielectric_response": {"method": "Perturbation theory in r²SCAN+rVV10 by our DFT code, on a shifted 2×2×2 mesh, with the ions' part from the harmonic modes at Γ. One soft mode can dominate that part in a cell.", "known_error": "These weren't themselves checked against measurements. In 356 oxide cells both constants were a median 2% above those of a method in VASP, whose static constant erred by about 25% against measured oxides. That one was 1.6 to 1.8 times too high for five of nine films with much La or Zr, and only 0.4 to 0.6 of the four highest measured constants, those of Nb₂O₅, SrTa₂O₆, LaLuO₃ and a bismuth borate.", "electronic_dielectric_constant": 3.49, "static_dielectric_constant": 11.9, "mean_born_charges_e": {"Al": 2.9, "Hf": 4.67, "O": -2.12}}, "run_times": ["r²SCAN+rVV10 relaxation, perturbation theory with a field and Allen–Feldman sums in our DFT code (97 atoms): 466 s on 16 vCPUs (AMD EPYC)."]}